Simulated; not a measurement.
{"formula": "Cu2BeGeS4", "space_group": "I-42m", "property": "surface energy and band edges", "of": {"face": "(1 1 2)", "terminations": ["S, with 3 S at 0.12 Å beneath it as cut", "Cu2BeGe, with 3 S at 0.71 Å beneath it as cut"]}, "method": {"name": "r²SCAN on a slab", "program": "dft"}, "notes": ["The cut breaks 4.3 Cu–S (2.27 Å), 2.2 Be–S (2.14 Å) and 2.2 Ge–S (2.26 Å) bonds per nm², for the two new faces together.", "The slab's two sides differ, so its energy and stress are their means, and any pair of numbers is in the order of the terminations.", "The slab is bare and stoichiometric. A learned potential (PET-OMat) chose its cut.", "The remaining notes are on the crystal's structure and ground state.", "r²SCAN puts Cu's and Ag's filled d levels too high, so such a compound's gap is typically 0.6 to 1.1 eV too narrow, and can close."], "caution": "Some of these results are doubtful; see the notes after them.", "structure": {"cell": {"a": 5.072, "c": 10.663}, "sites": [["Cu", "4d", 0, 0.5, 0.25], ["Be", "2a", 0, 0, 0], ["Ge", "2b", 0, 0, 0.5], ["S", "8i", 0.2398, 0.2398, 0.1198]], "relaxed_in": "r²SCAN", "starting_structure": "a calculated one, made by putting other elements into a structure from the Materials Project or the Crystallography Open Database and relaxing it with the learned potential PET-OMat", "slab": {"atoms": 48, "thickness_A": 17.9, "surface_cell": {"a": 6.43, "b": 7.17, "gamma": 90.0}}}, "values": {"mean_surface_energy_J_per_m2": null, "ionisation_energy_eV": null, "electron_affinity_eV": null}, "ground_state": {"method": "r²SCAN", "program": "dft", "energy_above_hull_meV_per_atom": 26, "magnetic_order": "none"}, "notes_on_the_results": {"notes": ["As cut, the slab has an electric field inside, from a polar cut or from charge that passes between its sides, and it wasn't relaxed. Another termination of this face needn't have one. Such a field tilts a slab's levels, and makes its energy depend on its thickness. So its figures are unreliable, and none is given as a value."], "on_the_method": {"known_error": "None applies, since it gives no value."}}, "run_times": {"this_property": ["The learned potential PET-OMat, first guess at the structure, which DFT may not use (8 atoms): 12 s on 4 vCPUs (AMD EPYC).", "The learned potential PET-OMat, screening and relaxations of candidate slabs, 5 runs (at most 128 atoms): from 53 s (1 face) to 4.9 min (13 faces) on 16 vCPUs (AMD EPYC), summing to 10 min.", "r²SCAN single point, 12 runs (cell with vacuum): from 20 s (32 atoms, 36 k-points) to 5.2 min (80 atoms, 64 k-points) on 16 vCPUs (AMD EPYC), summing to 19 min.", "r²SCAN single point, 10 runs: from 18 s (8 atoms, 250 k-points) to 3.9 min (8 atoms, 2,496 k-points) on 4 vCPUs, summing to 9.8 min.", "r²SCAN relaxation in a fixed cell, 4 runs (cell with vacuum): from 11 s (24 atoms, 25 k-points, 5 steps) to 1.9 min (80 atoms, 10 k-points, 5 steps) on 16 vCPUs (AMD EPYC), summing to 3.2 min.", "r²SCAN single point with band energies, 2 runs (cell with vacuum): 51 s (32 atoms, 36 k-points, bands at 28 k-points) and 3.4 min (80 atoms, 18 k-points, bands at 18 k-points) on 16 vCPUs (AMD EPYC).", "r²SCAN single point with band energies (8 atoms, 147 k-points, bands at 1 k-point): 10 s on 4 vCPUs (AMD EPYC).", "HSE06 single point with band energies (8 atoms, 147 k-points, bands at 1 k-point): 34 s on 16 vCPUs (AMD EPYC).", "HSE06 single point, 2 runs (cell with vacuum): 6.0 min (24 atoms, 16 k-points) and 3.9 h (48 atoms, 8 k-points) on 16 vCPUs (AMD EPYC).", "Together these used 74 vCPU-hours.", "These runs were for 6 cuts of its faces together."]}}